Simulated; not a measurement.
{"formula": "RbK3Os2O6", "space_group": "P-3", "property": "electric field gradients and quadrupole couplings", "method": {"name": "r²SCAN", "program": "dft", "known_error": "These runs use the DFT code's usual PAW data, as the ground state did."}, "notes": ["The gradients are for atoms at rest. Vzz is the tensor's principal value of largest size. A coupling is the size of eQVzz/h, for the isotope's tabulated quadrupole moment Q (Stone, IAEA, INDC(NDS)-0833, 2021). A site's number counts its element's sites in the structure's order.", "Spin–orbit coupling is left out, which can move the gradients at and beside Os. In our tests it moved some heavy elements' by next to nothing, and Bi's in Bi₂Se₃ by over half.", "We haven't compared a gradient at Os with measurement, so the known error doesn't cover it.", "The gradients are those of the magnetic state, whose order, uneven filling of the orbitals or slight distortion can give a site a gradient or an asymmetry that the structure's symmetry forbids. Where it makes a site's atoms differ, the largest is given. An NQR line leaves out the hyperfine field of that order, which would split it.", "The gradient at Os depends on how its open d shell is filled, which spin–orbit coupling, left out here, can change. In our tests on four salts of Fe with nearly degenerate d orbitals, the splittings were mostly 1.6 to 3 times too large.", "The remaining notes are on the crystal's structure and ground state.", "With spin–orbit coupling a gap in r²SCAN is usually too narrow, so it needn't be nearer the real one than the gap without.", "The magnetic orders were compared without spin–orbit coupling, which is strong on Os, and can change which is lowest.", "r²SCAN can choose the wrong magnetic order, or give one to a crystal that really has none."], "caution": "The crystal's structure or ground state is in some doubt; see the notes after the results.", "values": {"sites": {"Rb": {"Vzz_1e21_V_per_m2": -2.62, "asymmetry": 0.0, "isotope": "87Rb", "quadrupole_coupling_size_MHz": 8.46, "highest_NQR_line_MHz": 4.23}, "K1": {"Vzz_1e21_V_per_m2": -0.27, "asymmetry": 0.0, "isotope": "39K", "quadrupole_coupling_size_MHz": 0.4, "highest_NQR_line_MHz": 0.2}, "K2": {"Vzz_1e21_V_per_m2": 1.52, "asymmetry": 0.0, "isotope": "39K", "quadrupole_coupling_size_MHz": 2.22, "highest_NQR_line_MHz": 1.11}, "Os": {"Vzz_1e21_V_per_m2": 6.56, "asymmetry": 0.0, "Vzz_axis": "along c", "isotope": "189Os", "quadrupole_coupling_size_MHz": 136, "highest_NQR_line_MHz": 68.2}, "O": {"Vzz_1e21_V_per_m2": 3.65, "asymmetry": 0.59, "isotope": "17O", "quadrupole_coupling_size_MHz": 2.26, "highest_NQR_line_MHz": 0.639}}}, "structure": {"cell": {"a": 6.469, "c": 7.372}, "sites": [["Rb", "1a", 0, 0, 0], ["K", "1b", 0, 0, 0.5], ["K", "2d", "1/3", "2/3", 0.2537], ["Os", "2d", "1/3", "2/3", 0.7405], ["O", "6g", 0.0968, 0.3645, 0.7383]], "relaxed_in": "r²SCAN", "starting_structure": "a calculated one, made by putting other elements into a structure from the Materials Project or the Crystallography Open Database and relaxing it with the learned potential PET-OMat"}, "ground_state": {"method": "r²SCAN", "program": "dft", "energy_above_hull_meV_per_atom": 49, "magnetic_order": "antiferromagnetic"}, "notes_on_the_results": {"notes": ["By Löwdin's projections in the DFT code, Os's d orbitals hold 6.06 electrons, and dxy + dx²−y² − (dxz + dyz)/2 − dz² is −1.09, with z along the axis of Vzz. These counts move charge from anions to cations, so they compare only between sites with like neighbours, and to about 0.03 electron. A positive imbalance makes Vzz more positive, but uneven p orbitals, which aren't counted, often outweigh it.", "The remaining notes are on the crystal's structure and ground state.", "Without a U, the gap in r²SCAN of a compound with moments on an open d shell can be several times too narrow."]}, "run_times": {"this_property": ["r²SCAN single point with electric field gradients (12 atoms, 144 k-points, spin-polarised): 58 s on 4 vCPUs (Intel Xeon).", "r²SCAN single point (12 atoms, 144 k-points, spin-polarised): 17 s on 16 vCPUs (Intel Xeon).", "Together these used 8.4 vCPU-minutes."]}}